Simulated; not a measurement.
{"formula": "Hf2ZrTiN", "space_group": "P4/mmm", "property": "Bader charges", "method": {"name": "r²SCAN, with Bader's analysis of the density", "program": "our DFT code", "known_error": "In our tests on over 100 crystals, our DFT code's and VASP's mean charges of an element differed by 0.01 e in the median, and by about 0.3 e at most, in perchlorates, where our DFT code's match a calculation with all the electrons."}, "notes": ["A Bader charge is not an oxidation state: in a salt it's usually smaller, and in an alloy it also counts how the atoms share the space.", "Our own script averages the atoms' charges, and gives any maximum of the density on a bond between two like atoms of a non-metal or metalloid to those atoms.", "Electrons between the atoms, as in an electride, count as an atom's unless the density has a maximum there.", "The values leave out spin–orbit coupling.", "The remaining notes are on the crystal's structure and ground state.", "r²SCAN can give a metal moments that are too large, or that the real one lacks, and can choose the wrong order."], "values": {"mean_charges_e": {"Hf": 0.53, "Zr": 0.83, "Ti": 0.23, "N": -2.12}, "mean_basin_volumes_Å3": {"Hf": 20.4, "Zr": 18.4, "Ti": 17.8, "N": 12.1}}, "structure": {"cell": {"a": 4.425, "c": 4.549}, "sites": [["Hf", "2e", 0, 0.5, 0.5], ["Zr", "1a", 0, 0, 0], ["Ti", "1c", 0.5, 0.5, 0], ["N", "1b", 0, 0, 0.5]], "relaxed_in": "r²SCAN", "starting_structure": "a calculated one from the Alexandria database"}, "ground_state": {"method": "r²SCAN", "program": "our DFT code", "energy_above_hull_meV_per_atom": 95, "magnetic_order": "antiferromagnetic"}, "run_times": {"this_property": ["Our DFT code, r²SCAN single point with Bader charges (10 atoms, 8×8×8 k-mesh, spin-polarised): 21 s on 16 vCPUs (Intel Xeon)."]}}